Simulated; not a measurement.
{"property": "core-level binding energies and their shifts (XPS)", "surface": "hydroxylated monoclinic HfO₂(-111), with 2.3 terminal OH and 2.3 bridging OH per nm²", "species": "Hf(NEt2)4 (tetrakis(diethylamido)hafnium), adsorbed whole. Its Hf is bonded to 1 O of the surface; 1 of its H is bonded to 1 Hf of the surface. It accepts 2 hydrogen bonds.", "structure_from": "r²SCAN+rVV10 in our DFT code relaxed it, after a search with a learned potential. It's the lowest structure found in which the adsorbate stays whole, but the search also met a lower product of a reaction. In that functional it lies at -1.74 eV from the clean slab and the free adsorbate.", "series": ["Core levels after adsorption of compounds of Hf on hydroxylated monoclinic HfO₂(-111), with 2.3 terminal OH and 2.3 bridging OH per nm², changing the ligands", "Core levels after adsorption of Hf(NEt2)4 on hydroxylated crystalline oxides, changing the oxide", "Core levels after adsorption of Hf(NEt2)4 on the metals, nitrides and oxides that meet in selective deposition, changing the surface"], "slab": "The slab was cut from the bulk crystal, with 3 trilayers, of which the lowest is held. Water was split on it, at places that were sought with the learned potential PET-MAD and ranked in r²SCAN+rVV10. Its back has the same ending, which is held too. Its pattern was then repeated in a wider cell. Here its cell has 56 H, 104 O, 49 Hf, 16 C and 4 N in all, on 1.75 nm², which makes 0.57 of the added species per nm². A terminal OH can lean over to bridge two Hf at almost no change of energy, so an adsorbate can move it. On the like face of ZrO₂ every OH is bridging.", "definition": "A binding energy is the energy that takes one electron out of that atom's core shell, with the other electrons relaxed and the nuclei held, as in the main line of an X-ray photoelectron spectrum (XPS). It counts from the clean face's vacuum level, with the substrate's own lines held where they are on the clean face, as spectra are aligned in practice. A measured spectrum counts from the sample's Fermi level, and so lies several eV lower, so it's the distances between the lines here, the substrate's included, that compare with one. A shift is this line less the other, so that a positive one is a higher binding energy. Its initial-state part is the change in the depth of the shell's Kohn–Sham level without a hole, and its final-state part is the rest, which is negative where the hole is better screened. Satellites, multiplets and vibrations are left out.", "method": "Plane-wave PAW DFT in VASP 6.6.1, in r²SCAN, HSE06 and PBEsol, all on that one structure, with a cutoff of 450 eV, real-space projectors, Gaussian smearing of 0.05 eV, the Γ point, and the Coulomb kernel cut off across the vacuum. The PAW files are H, O, Hf_sv_GW, C and N_GW. Each energy is the difference of two self-consistent total energies, with and without the hole (ΔSCF). The hole is spherical and has no spin, and the rest of the core is frozen. The runs have no spin. The electron leaves the slab. Our own classical correction turns the thin slab, with a hole in every cell, into a thick solid with one hole. It treats the hole as a charge in a layered dielectric (after Komsa and Pasquarello, Phys. Rev. Lett. 110, 095505, 2013), whose permittivity is the slab's own answer to a field in r²SCAN. With a hole the bands' fillings are held, with few or no empty bands, so VASP's warnings of too few bands and of their order are expected. The energy is minimised until a step gains under 3 meV, or for at most 16 steps (twice, if those still gain over 30), in PBEsol from the ground state's orbitals, and then in each other functional from the last one's. That aims at the state which grows out of the ground state, though where the hole pulls an empty level down, electrons can drift into it. Charges are Bader's, from critic2, and count the hole's own. They're only a rough guide to a shift, since a hole makes its atom's basin swell, and the border between two atoms of one element moves easily. So a species' gain of Bader electrons overstates what the hole draws from the slab, most of all where its atom is bonded to the surface. A bond here is a distance within about 0.4 Å of the sum of two covalent radii.", "scale": "The calculation gives only differences, so each functional is made to match one measured line of each element, which no shift depends on: Hf 4f7/2 at 14.2 eV from the Fermi level in hafnium (as given by the X-Ray Data Booklet), with HSE06 made to match r²SCAN on HfCl4 gas instead; N 1s at 405.52 eV in NH3 gas (as given by Jana and Herbert, 2023); C 1s at 290.84 eV in CH4 gas (as given by Wang and Chong, 2025); O 1s at 539.9 eV in H2O gas (as given by Ozaki et al., 2016). ", "known_errors": "Our lab check was on OH, water and small molecules on oxides, half of them on TiO₂. r²SCAN missed 14 measured shifts between two lines of one element in one sample by 0.30 eV on average, or 11% of their mean size (HSE06 by 0.31 eV and PBEsol by 0.29 eV), and by 1.1 at most, and had the right sign in 14 of the 14 of 0.2 eV or more. It missed 4 distances between lines of unlike elements by 0.34 eV on average, or 0.16% (HSE06 by 0.26 eV and PBEsol by 0.53 eV), and by 0.5 at most. That met our own marks. It had no case like this one, with such a species on this sort of substrate, so these values' errors may be larger. A transition metal's own line in a compound is less sure: r²SCAN missed 6 measured shifts of Ti, Cr, Fe and Co between gases by 0.45 eV on average, or 18% (HSE06 by 0.30 eV). The scale of Hf is set in a metallic crystal, and carries over to other materials less well. On such scales r²SCAN's binding energies of gases were off from measurements by -0.1 to +0.1 eV for Sn, -1.2 to -0.3 eV for Ti, -1.1 to -0.3 eV for Cr, +0.3 to +0.4 eV for Fe and +0.2 to +0.9 eV for Co (at most 0.3%), and no other element was tested. A distance between such a line and another element's has that error too, and shifts between like compounds should be surer. On the molecules by which we chose the PAW files, r²SCAN's shifts differed on average from those of all-electron PySCF, whose whole core relaxes, by 0.04 eV for Hf (2%; 3 molecules; 0.25 eV in the final-state part alone), 0.04 eV for N (1%; 8 molecules; 0.02 eV in the final-state part alone), 0.05 eV for C (1%; 10 molecules; 0.03 eV in the final-state part alone) and 0.03 eV for O (2%; 8 molecules; 0.05 eV in the final-state part alone). In tests on a few insulators and semiconductors, a line moved by 0.03 eV on average and 0.16 at most with the holes twice as far apart, at the same coverage (21 holes, in PBEsol); by 0.03 eV on average and 0.10 at most with a thicker slab (9 holes, in PBEsol); by 0.01 eV on average and 0.08 at most with a finer k-mesh (15 holes, in PBEsol); by 0.03 eV on average and 0.13 at most with a cutoff of 600 eV and exact projectors (9 holes, in r²SCAN). Between our thin slabs of one compound, the distance of the substrate's own lines from each other varies by up to about 0.4 eV (0.7 in SrTiO₃). No shift of a surface species from a free molecule was checked against measurements, and such a one also has the error of the face's vacuum level. The lines are for this coverage, and include the field of the species in the other cells. In three PBEsol tests outside metals, a quarter of the coverage moved a line by 0.14 to 0.37 eV, or 14 to 27% of the species' change to the vacuum level. A line also depends on its structure: bonds 0.02 Å shorter moved one molecule's Hf 4f by 0.22 eV.", "substrate": {"about": "Its own lines are of a hole on one atom near the clean slab's middle, which is only 5 Å under its outermost atoms, moved by their initial-state shifts to the mean of that element's atoms there.", "binding_energy_eV": {"Hf 4f7/2": {"r²SCAN": 21.33, "HSE06": 21.31, "PBEsol": 20.97}, "O 1s": {"r²SCAN": 535.2, "HSE06": 535.2, "PBEsol": 535.35}}, "standard_deviation_of_those_atoms'_levels_in_r²SCAN_eV": {"Hf": 0.05, "O": 0.21}, "electronic_permittivity_in_the_slab's_middle_in_r²SCAN": 4.5, "change_of_the_vacuum_level_from_the_clean_face's_in_r²SCAN_eV": -0.16}, "lines": [{"line": "Hf 4f7/2", "atom": "Hf1", "which_is": "Hf in Hf(NEt2)4, bonded to 4 N, and to O of the surface", "atoms_like_it_with_itself": 1, "bond_lengths_ang": {"N": [2.07, 2.07, 2.1, 2.12], "surface O": [2.3]}, "height_over_the_clean_face's_outermost_heavy_atom_ang": 2.4, "binding_energy_eV": {"r²SCAN": 19.9, "HSE06": 19.87, "PBEsol": 19.59}, "shifts": [{"from": "the substrate's own line", "eV": {"r²SCAN": -1.43, "HSE06": -1.44, "PBEsol": -1.38}, "initial-state_part_in_r²SCAN_eV": -1.35, "final-state_part_in_r²SCAN_eV": -0.08}, {"from": "free Hf(NEt2)4's Hf bonded to 4 N", "eV": {"r²SCAN": -0.15, "HSE06": -0.18, "PBEsol": -0.19}, "initial-state_part_in_r²SCAN_eV": 0.67, "final-state_part_in_r²SCAN_eV": -0.82}], "in_r²SCAN": {"bader_charge_without_and_with_the_hole_e": [2.41, 2.4], "species'_gain_of_bader_electrons_with_the_hole": 0.17, "correction_for_the_hole's_images_already_included_eV": 2.41}}, {"line": "N 1s", "atom": "N2", "which_is": "N in Hf(NEt2)4, bonded to 2 C and Hf", "atoms_like_it_with_itself": 4, "bond_lengths_ang": {"C": [1.45, 1.45], "Hf": [2.07]}, "height_over_the_clean_face's_outermost_heavy_atom_ang": 2.3, "binding_energy_eV": {"r²SCAN": 401.96, "HSE06": 401.97, "PBEsol": 402.12}, "shifts": [{"from": "free Hf(NEt2)4's N bonded to 2 C and Hf", "eV": {"r²SCAN": -0.58, "HSE06": -0.65, "PBEsol": -0.61}, "initial-state_part_in_r²SCAN_eV": 0.22, "final-state_part_in_r²SCAN_eV": -0.8}], "in_r²SCAN": {"bader_charge_without_and_with_the_hole_e": [-1.28, -1.2], "species'_gain_of_bader_electrons_with_the_hole": 0.12, "range_of_the_like_atoms'_initial-state_shifts_from_this_one_eV": [-0.28, 0.33], "correction_for_the_hole's_images_already_included_eV": 2.38}}, {"line": "C 1s", "atom": "C3", "which_is": "C in Hf(NEt2)4, bonded to 2 H, N and C", "atoms_like_it_with_itself": 8, "bond_lengths_ang": {"H": [1.1, 1.1], "N": [1.45], "C": [1.53]}, "height_over_the_clean_face's_outermost_heavy_atom_ang": 2.5, "binding_energy_eV": {"r²SCAN": 290.21, "HSE06": 290.22, "PBEsol": 290.21}, "shifts": [{"from": "free Hf(NEt2)4's C bonded to 2 H, N and C (the mean of 8 such atoms, at 290.67 eV in r²SCAN, which lie from 290.57 to 290.90)", "eV": {"r²SCAN": -0.45, "HSE06": -0.49, "PBEsol": -0.48}, "initial-state_part_in_r²SCAN_eV": 0.42, "final-state_part_in_r²SCAN_eV": -0.87}], "in_r²SCAN": {"bader_charge_without_and_with_the_hole_e": [0.44, -0.7], "species'_gain_of_bader_electrons_with_the_hole": 0.12, "range_of_the_like_atoms'_initial-state_shifts_from_this_one_eV": [-0.58, 0.31], "correction_for_the_hole's_images_already_included_eV": 2.36}}, {"line": "C 1s", "atom": "C4", "which_is": "C in Hf(NEt2)4, bonded to 3 H and C", "atoms_like_it_with_itself": 7, "bond_lengths_ang": {"H": [1.09, 1.09, 1.09], "C": [1.53]}, "height_over_the_clean_face's_outermost_heavy_atom_ang": 1.9, "binding_energy_eV": {"r²SCAN": 289.22, "HSE06": 289.22, "PBEsol": 289.21}, "shifts": [{"from": "free Hf(NEt2)4's C bonded to 3 H and C", "eV": {"r²SCAN": -0.77, "HSE06": -0.78, "PBEsol": -0.77}, "initial-state_part_in_r²SCAN_eV": 0.27, "final-state_part_in_r²SCAN_eV": -1.04}], "in_r²SCAN": {"bader_charge_without_and_with_the_hole_e": [-0.05, -1.09], "species'_gain_of_bader_electrons_with_the_hole": 0.09, "range_of_the_like_atoms'_initial-state_shifts_from_this_one_eV": [-0.22, 0.14], "correction_for_the_hole's_images_already_included_eV": 2.33}}, {"line": "C 1s", "atom": "C5", "which_is": "C in Hf(NEt2)4, bonded to 3 H and C", "atoms_like_it_with_itself": 1, "bond_lengths_ang": {"H": [1.09, 1.09, 1.1], "C": [1.53]}, "height_over_the_clean_face's_outermost_heavy_atom_ang": 1.6, "binding_energy_eV": {"r²SCAN": 289.74, "HSE06": 289.76, "PBEsol": 289.7}, "shifts": [{"from": "free Hf(NEt2)4's C bonded to 3 H and C", "eV": {"r²SCAN": -0.25, "HSE06": -0.25, "PBEsol": -0.28}, "initial-state_part_in_r²SCAN_eV": 0.86, "final-state_part_in_r²SCAN_eV": -1.11}], "in_r²SCAN": {"bader_charge_without_and_with_the_hole_e": [0.07, -1.1], "species'_gain_of_bader_electrons_with_the_hole": 0.1, "correction_for_the_hole's_images_already_included_eV": 2.3}}, {"line": "O 1s", "atom": "O6", "which_is": "surface O bonded to H and Hf, and to Hf of the species", "atoms_like_it_with_itself": 1, "bond_lengths_ang": {"H": [0.98], "Hf": [2.06], "species Hf": [2.3]}, "hydrogen_bonds": ["donated to N, 1.93 Å from the H"], "height_over_the_clean_face's_outermost_heavy_atom_ang": 0.1, "binding_energy_eV": {"r²SCAN": 535.74, "HSE06": 535.7, "PBEsol": 535.73}, "shifts": [{"from": "the substrate's own line", "eV": {"r²SCAN": 0.54, "HSE06": 0.51, "PBEsol": 0.38}, "initial-state_part_in_r²SCAN_eV": -0.06, "final-state_part_in_r²SCAN_eV": 0.6}], "in_r²SCAN": {"bader_charge_without_and_with_the_hole_e": [-1.34, -0.85], "correction_for_the_hole's_images_already_included_eV": 2.21}}, {"line": "Hf 4f7/2", "atom": "Hf7", "which_is": "surface Hf bonded to 6 O and H", "atoms_like_it_with_itself": 1, "bond_lengths_ang": {"O": [2.01, 2.05, 2.13, 2.15, 2.16, 2.23], "H": [2.34]}, "height_over_the_clean_face's_outermost_heavy_atom_ang": -1.7, "doubt": "Its energy was slow to settle, probably as electrons drifted into a level that the hole pulls down. So every functional's value may include some or all of that transfer, and a measured line may be split, or lie higher. ", "binding_energy_eV": {"r²SCAN": 21.35, "HSE06": 21.44, "PBEsol": 20.99}, "shifts": [{"from": "the substrate's own line", "eV": {"r²SCAN": 0.03, "HSE06": 0.14, "PBEsol": 0.02}, "initial-state_part_in_r²SCAN_eV": 0.14, "final-state_part_in_r²SCAN_eV": -0.11}], "in_r²SCAN": {"bader_charge_without_and_with_the_hole_e": [2.63, 2.7], "correction_for_the_hole's_images_already_included_eV": 2.09}}], "agreement_of_the_functionals": {"shifts_whose_sign_they_agree_on": 7, "shifts_whose_sign_they_disagree_on": 0, "other_shifts_within_0.1_eV_of_zero_in_one_or_more": 1, "their_mean_span": "0.07 eV, or 13% of the shifts' mean size"}, "clean_face's_top_atoms'_binding_energies_in_r²SCAN_eV": ["O bonded to H and Hf, 0.0 Å deep: 535.96", "Hf bonded to 7 O, 1.9 Å deep: 21.28", "Hf bonded to 7 O, 2.2 Å deep: 21.59", "O bonded to H and 2 Hf, 0.6 Å deep: 536.22", "O bonded to 3 Hf, 1.3 Å deep: 534.75", "O bonded to 3 Hf, 1.2 Å deep: 535.15", "Hf bonded to 6 O, 1.9 Å deep: 21.52", "O bonded to 4 Hf, 2.8 Å deep: 535.51", "O bonded to 3 Hf, 2.0 Å deep: 534.75", "O bonded to 3 Hf, 1.7 Å deep: 535.11", "O bonded to 3 Hf, 3.2 Å deep: 535.19"], "structure": {"about": "In Å, with z along the outward normal. The atoms with lines are numbered, and the rest of the species and the slab's nearest atoms follow.", "cell_ang": [[14.53, 0.0, 0.0], [-5.945, 12.018, 0.0], [0.0, 0.0, 28.0]], "atoms": ["Hf1 0.00 0.00 0.00", "N2 -0.52 2.00 -0.06", "C3 2.05 -2.29 0.07", "C4 -2.84 2.92 -0.51", "C5 -4.08 -0.46 -0.79", "O6 0.34 -0.01 -2.28", "Hf7 3.86 -0.17 -4.06", "C -1.63 -3.22 1.27", "C -1.69 -2.65 -0.14", "N -1.72 -1.18 -0.22", "C -2.98 -0.61 0.27", "H -0.79 -2.78 1.82", "H -2.54 -3.01 1.84", "H -1.50 -4.30 1.24", "H -0.82 -3.00 -0.71", "H -2.56 -3.07 -0.67", "H -3.38 -1.20 1.10", "H -2.79 0.38 0.69", "H -3.78 0.30 -1.52", "H -4.29 -1.40 -1.30", "H -5.00 -0.08 -0.33", "C -0.46 1.43 3.89", "C -0.74 0.31 2.90", "N 0.38 -0.04 2.03", "C 1.59 -0.35 2.77", "C 1.47 -1.54 3.72", "H -1.39 1.74 4.38", "H -0.03 2.30 3.39", "H 0.24 1.12 4.67", "H -1.12 -0.57 3.44", "H -1.57 0.64 2.26", "H 1.93 0.52 3.35", "H 2.38 -0.56 2.04", "H 1.17 -2.44 3.18", "H 0.74 -1.37 4.51", "H 2.43 -1.74 4.20", "C 2.22 -3.26 -1.09", "N 1.90 -0.90 -0.31", "C 3.10 -0.23 -0.69", "C 3.07 1.27 -0.42", "H 1.29 -3.28 -1.69", "H 3.06 -2.97 -1.73", "H 2.40 -4.29 -0.75", "H 2.91 -2.40 0.75", "H 1.17 -2.59 0.66", "H 3.33 -0.37 -1.79", "H 3.98 -0.69 -0.20", "H 2.94 1.45 0.65", "H 3.99 1.74 -0.76", "H 2.24 1.74 -0.96", "C -1.52 2.34 -1.05", "C 0.29 3.10 0.43", "C -0.45 4.23 1.16", "H -3.20 2.31 0.32", "H -3.60 2.92 -1.29", "H -2.73 3.93 -0.13", "H -1.77 1.43 -1.61", "H -1.09 3.05 -1.79", "H 0.87 3.55 -0.39", "H 1.02 2.67 1.12", "H -1.00 4.88 0.47", "H 0.27 4.86 1.69", "H -1.16 3.83 1.89", "H 1.08 -0.61 -2.04", "H -1.94 -1.51 -2.18", "O 4.24 -1.46 -5.55", "O 5.74 0.58 -4.37", "Hf 0.48 0.06 -4.34", "O 2.34 0.80 -5.20", "O 4.95 -1.71 -3.05", "O 2.07 -1.35 -3.78", "H -2.36 5.20 -1.89", "O 3.88 2.01 -3.56", "H -6.65 -0.78 -1.86", "H -4.49 4.72 -2.63", "O -3.42 1.99 -3.57", "O -0.89 4.70 -3.74", "Hf -1.55 2.72 -4.29", "O -2.38 -1.71 -3.04", "Hf 1.42 -3.31 -4.29", "O 3.45 -3.84 -4.15", "Hf -3.42 -0.17 -4.07", "O -5.20 -1.34 -3.74", "O -0.44 -4.02 -3.53", "H 5.76 -1.32 -2.63", "O -3.03 5.67 -2.40", "O -1.50 0.59 -4.26"]}, "run_times": ["the ground state of a slab in VASP, in PBEsol and then r²SCAN and then HSE06, with its answer to a field (229 atoms): 11,746 s on 16 vCPUs (AMD EPYC).", "a core hole of a slab in VASP, in PBEsol and then r²SCAN and then HSE06, 7 runs (229 atoms): 5,551 to 8,551 s each on 16 vCPUs (AMD EPYC, Intel Xeon)."]}